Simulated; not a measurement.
{"material": "amorphous SiO₂/largely crystalline HfO₂ with an oxide layer of W, at 10.9×10¹⁴ cations/cm²", "family": "thinner and thicker dipole layers between amorphous silica and largely crystalline hafnia", "design": {"dopant": "W", "codopant": null, "share": 50, "cations": 12}, "added_cations_1e14_per_cm2": {"W": 10.88}, "method": "Learned potentials made this structure. NEP89 quenched the two films, and PET-MAD relaxed them, and then, with every mass set to 25 u, melted the middle of the stack at 5000 K, held it at 3200 K for 4.5 ps, cooled it to 1400 K in 9 ps and then to 100 K, and relaxed it. r²SCAN at 500 eV (PAW, Γ point, dipole correction) then relaxed it for up to 12 steps, towards 0.12 eV/Å. Atoms tagged 0 stayed where the potentials put them, and those tagged 2 moved as one body. The undoped stacks' and crystalline oxides' values were calculated beforehand in the DFT code, with the same PAW files. A threshold shift is the vacuum step of a blank, which is the same stack with a layer of HfO₂, less this stack's. Each film's order is measured by the strongest Bragg peak of its outermost 12 cations, which is 1 in a perfect crystal. With only that many atoms, even a glass has a sizeable peak by chance. They are mostly atoms that are held during the melt, so either film can be less ordered nearer the layer. A cell counts only if a chain of bonds to oxygen joins the silica to the hafnia. By our own rule, a bond is within 1.25 times the sum of two covalent radii, or 3.1 Å for Ag, Cd, Hg, Tl, Pb, Bi and Po. This test wasn't applied to the blank's cells, or to those of the check against measurements. The blank's layer has as many cations as this one. What HSE06 adds to the blank is taken from a blank with eight.", "check_against_measurements": "At this dose the method failed its check. With La, Al and Y, mean shifts from the blank were 0.37 V off, where predicting no shift gives 0.29, though the three came out in the measured order. From the stack with no layer, which wasn't the check's zero, they were 0.20 V off. The measured values were interpolated or scaled from other doses, and the other elements and quantities are unchecked at this one. No measured shift was compared for W.", "limits": "There is no silicon channel, gate metal or fixed charge, and the layer was put at the interface by hand. The potentials have no explicit long-range electrostatics. PET-MAD's energies favour large dipoles more than r²SCAN's do, so it probably exaggerates differences between layers. The slab's free faces can set its gap. The melt's height is fixed by an assumed volume for each oxide, which the added thickness mostly repeats.", "zero_of_the_shifts": "The blank only adds HfO₂ to HfO₂, which should shift nothing, yet its vacuum step lies 0.41 ± 0.05 V from that of the stack with no layer, for an unknown cause. So the zero of these shifts is unsure by about that much, and those from the blank were mostly more negative than the measured ones. This layer's mean shift is negative from the blank and positive from the stack with no layer, so the calculation doesn't show which way it moves a threshold.", "threshold_shift_of_all_cells_V": {"mean": -0.392, "standard_error": 0.086, "cells": 108, "mean_from_the_stack_with_no_layer": 0.01}, "r2SCAN": {"vacuum_step_hafnia_less_silica_eV": -1.697, "slab_gap_eV": 2.871, "highest_filled_state_shares": {"O": 0.96, "Si": 0.0, "Hf": 0.03, "W": 0.01}, "lowest_empty_state_shares": {"O": 0.38, "Si": 0.0, "Hf": 0.03, "W": 0.58}, "threshold_shift_V": -0.142, "largest_force_left_eV_per_angstrom": 0.098, "dopants": {"W": {"effective_coordination_number": 4.48, "oxygen_bond_angstrom": 1.831, "share_of_its_oxygens_on_Si": 0.11, "share_of_its_oxygens_on_Hf": 0.38}}, "strongest_Bragg_peak_of_the_outermost": {"Hf": 1.0, "Si": 0.6}, "fewest_bonds_to_cut_to_part_the_films": 5, "Si_O_Si_bridges": 45, "oxygens_on_one_Si": 6, "O_O_bonds": 0}, "structure_from_the_learned_potentials": {"cell_angstrom": [10.5, 10.5, 33.0], "elements": "O O O O O Si Si O O O O O O O Si O O Si O O O Si Si Si Si O O Si O O O Si O Si O O O O O O O Si O O O Si O Si O O Si Si O O Si O Si O O Si Si O O O Si O Si O O Si O Si O O O O Hf Hf O Hf Hf O O O O O O O O Hf O O Hf Hf O Hf O Hf Hf O O O Hf O Hf Hf O Hf O Hf O O O O Hf O Hf Hf O Hf O Hf O Hf O O O O O O O O O O O O O O O Hf Hf Hf O O O W O O O W W O O O O O W O O O O O O O O O W O O O O O O O O W W O O O W W O W W O W O O O O O", "tags": "000100001100000111100001011101001111100100100110101111101101001110011110211212212211111222212122211111211222112122121222111211122212112221212112111111111111111111111111111111111111111111111111", "positions_angstrom": [[8.595, 2.858, 5.305], [7.49, 2.323, 7.615], [4.572, 2.184, 7.899], [3.895, 6.633, 11.972], [8.938, 7.068, 8.556], [7.246, 3.088, 6.206], [4.482, 1.883, 6.31], [7.182, 4.684, 6.488], [7.779, 3.001, 11.757], [5.489, 10.298, 8.788], [0.291, 10.341, 7.969], [3.583, 8.041, 5.853], [9.866, 8.601, 6.263], [5.073, 6.066, 6.417], [10.054, 2.414, 5.907], [9.957, 4.374, 11.561], [1.84, 5.018, 12.094], [4.998, 1.33, 9.193], [6.017, 2.06, 10.185], [5.875, 2.416, 5.626], [7.478, 7.368, 6.455], [3.532, 6.531, 6.457], [8.811, 2.454, 8.537], [4.048, 8.236, 12.041], [6.568, 6.095, 6.992], [8.67, 3.787, 9.382], [3.624, 0.733, 9.924], [4.379, 2.613, 13.351], [2.935, 6.519, 7.978], [3.432, 4.893, 10.033], [10.207, 0.818, 5.569], [3.209, 9.513, 6.441], [4.188, 3.944, 12.423], [9.686, 7.492, 13.081], [1.734, 10.425, 14.747], [3.154, 1.515, 13.164], [9.041, 1.175, 9.453], [2.65, 5.409, 5.643], [6.499, 6.269, 8.613], [5.693, 1.824, 12.794], [4.184, 0.282, 6.065], [2.167, 3.931, 6.184], [0.977, 5.69, 9.703], [8.343, 9.506, 8.082], [10.048, 2.59, 7.517], [7.672, 6.796, 9.622], [3.784, 5.341, 16.716], [9.527, 10.202, 8.979], [7.837, 5.678, 10.802], [0.786, 3.398, 5.481], [3.392, 5.121, 11.659], [3.102, 0.014, 13.748], [9.579, 9.471, 10.418], [2.923, 9.263, 12.701], [0.558, 5.508, 11.272], [2.064, 4.099, 7.819], [4.028, 9.737, 9.328], [5.342, 8.523, 12.997], [1.741, 9.798, 5.845], [8.497, 4.187, 10.926], [8.673, 8.107, 7.287], [3.147, 9.31, 8.043], [10.476, 6.929, 11.798], [4.13, 8.629, 10.472], [8.173, 9.295, 11.264], [3.262, 2.797, 5.78], [2.335, 5.307, 8.889], [7.316, 8.176, 10.43], [7.405, 0.212, 11.536], [6.767, 1.729, 11.601], [8.626, 8.642, 12.679], [0.245, 10.005, 6.379], [3.948, 2.735, 27.628], [4.904, 7.98, 22.074], [2.233, 2.436, 20.562], [1.507, 2.735, 27.689], [8.912, 0.997, 23.493], [2.656, 4.484, 27.263], [9.156, 7.984, 25.674], [0.869, 9.544, 22.186], [0.068, 6.233, 26.164], [9.197, 9.739, 27.625], [7.783, 6.249, 23.753], [10.433, 6.009, 23.992], [2.116, 7.793, 22.124], [2.453, 9.85, 23.571], [5.024, 4.459, 22.166], [9.196, 2.738, 27.627], [6.755, 2.736, 27.682], [2.655, 0.984, 27.262], [6.436, 0.986, 25.864], [6.134, 5.921, 20.242], [7.902, 4.486, 27.256], [3.693, 4.468, 23.578], [1.507, 9.732, 27.687], [0.07, 2.736, 26.159], [9.159, 0.992, 25.671], [0.978, 2.862, 22.205], [3.719, 0.966, 23.625], [2.466, 6.262, 23.888], [10.243, 4.529, 21.959], [3.763, 3.252, 18.18], [2.655, 7.983, 27.265], [8.622, 6.172, 20.007], [8.861, 4.482, 23.509], [5.318, 6.236, 26.154], [6.432, 4.486, 25.865], [7.903, 7.985, 27.257], [2.504, 2.585, 23.471], [5.157, 3.762, 16.625], [3.908, 0.986, 25.677], [4.995, 6.255, 24.007], [6.756, 6.237, 27.68], [3.949, 9.738, 27.634], [8.7, 8.082, 23.581], [3.907, 7.99, 25.678], [3.634, 8.029, 23.566], [7.905, 0.986, 27.254], [1.184, 0.985, 25.873], [0.071, 9.734, 26.158], [7.76, 2.745, 23.73], [6.304, 2.725, 22.255], [5.009, 2.744, 24.066], [5.318, 2.736, 26.156], [7.695, 9.827, 23.801], [2.152, 4.682, 22.154], [10.289, 2.809, 23.968], [1.182, 4.487, 25.877], [1.509, 6.234, 27.695], [3.951, 6.236, 27.631], [10.225, 7.777, 22.292], [6.756, 9.737, 27.682], [8.456, 0.006, 18.121], [5.025, 9.734, 23.98], [9.153, 4.492, 25.672], [3.905, 4.49, 25.675], [9.197, 6.235, 27.636], [9.468, 9.841, 15.596], [1.184, 7.98, 25.876], [6.228, 9.792, 22.185], [5.317, 9.737, 26.159], [6.247, 6.314, 22.252], [9.263, 1.918, 16.614], [6.434, 7.987, 25.866], [0.313, 8.196, 14.056], [2.386, 6.107, 15.893], [6.583, 9.775, 16.092], [0.045, 1.017, 22.112], [6.498, 3.055, 20.207], [10.129, 10.464, 18.747], [10.472, 3.166, 15.936], [5.378, 9.906, 20.168], [2.765, 6.155, 14.253], [3.042, 0.806, 18.559], [0.7, 9.799, 17.44], [0.912, 6.3, 20.571], [7.662, 0.848, 16.23], [7.724, 1.195, 14.571], [0.252, 2.59, 14.376], [4.489, 3.009, 14.913], [6.53, 4.52, 18.007], [10.465, 6.374, 17.971], [4.955, 1.097, 22.103], [10.23, 9.726, 23.951], [2.516, 10.165, 21.014], [9.033, 3.972, 19.138], [7.241, 4.604, 19.646], [9.057, 4.417, 15.769], [1.169, 4.144, 18.955], [7.39, 8.089, 22.0], [6.901, 7.469, 14.772], [1.375, 2.462, 16.958], [1.1, 4.854, 15.943], [4.392, 10.261, 14.672], [7.522, 0.957, 21.939], [2.182, 2.646, 18.754], [0.61, 9.246, 15.54], [1.568, 7.766, 16.261], [3.293, 8.491, 18.841], [7.552, 4.523, 21.901], [7.905, 5.901, 15.452], [10.205, 5.504, 19.412], [0.282, 1.548, 19.104], [3.651, 9.955, 19.64], [1.084, 6.236, 22.493], [10.342, 9.509, 20.223], [5.564, 8.707, 14.895], [6.389, 4.928, 15.434], [9.042, 6.309, 13.958], [8.127, 6.717, 16.921], [4.391, 7.796, 15.741], [6.436, 2.002, 16.809]]}, "structure_after_r2SCAN": {"cell_angstrom": [10.5, 10.5, 33.0], "elements": "O O O O O Si Si O O O O O O O Si O O Si O O O Si Si Si Si O O Si O O O Si O Si O O O O O O O Si O O O Si O Si O O Si Si O O Si O Si O O Si Si O O O Si O Si O O Si O Si O O O O Hf Hf O Hf Hf O O O O O O O O Hf O O Hf Hf O Hf O Hf Hf O O O Hf O Hf Hf O Hf O Hf O O O O Hf O Hf Hf O Hf O Hf O Hf O O O O O O O O O O O O O O O Hf Hf Hf O O O W O O O W W O O O O O W O O O O O O O O O W O O O O O O O O W W O O O W W O W W O W O O O O O", "tags": "000100001100000111100001011101001111100100100110101111101101001110011110211212212211111222212122211111211222112122121222111211122212112221212112111111111111111111111111111111111111111111111111", "positions_angstrom": [[8.595, 2.858, 5.305], [7.49, 2.323, 7.615], [4.572, 2.184, 7.899], [4.028, 6.555, 11.913], [8.938, 7.068, 8.556], [7.246, 3.088, 6.206], [4.482, 1.883, 6.31], [7.182, 4.684, 6.488], [7.838, 2.983, 11.726], [5.522, 10.29, 8.724], [0.291, 10.341, 7.969], [3.583, 8.041, 5.853], [9.866, 8.601, 6.263], [5.073, 6.066, 6.417], [10.054, 2.414, 5.907], [9.998, 4.383, 11.546], [1.864, 5.118, 12.106], [5.034, 1.312, 9.172], [6.067, 2.03, 10.161], [5.875, 2.416, 5.626], [7.478, 7.368, 6.455], [3.532, 6.531, 6.457], [8.811, 2.454, 8.537], [4.226, 8.146, 11.978], [6.568, 6.095, 6.992], [8.701, 3.798, 9.367], [3.689, 0.693, 9.93], [4.438, 2.544, 13.328], [2.935, 6.519, 7.978], [3.41, 4.846, 10.028], [10.207, 0.818, 5.569], [3.209, 9.513, 6.441], [4.153, 3.835, 12.375], [9.77, 7.495, 13.032], [2.05, 10.231, 14.841], [3.278, 1.379, 13.182], [9.031, 1.172, 9.451], [2.65, 5.409, 5.643], [6.499, 6.269, 8.613], [5.783, 1.818, 12.781], [4.184, 0.282, 6.065], [2.167, 3.931, 6.184], [0.975, 5.692, 9.676], [8.343, 9.506, 8.082], [10.048, 2.59, 7.517], [7.68, 6.788, 9.619], [4.226, 5.244, 16.77], [9.527, 10.202, 8.979], [7.86, 5.669, 10.795], [0.786, 3.398, 5.481], [3.416, 5.075, 11.652], [3.351, -0.119, 13.765], [9.606, 9.466, 10.412], [3.132, 9.145, 12.71], [0.58, 5.532, 11.244], [2.064, 4.099, 7.819], [4.082, 9.713, 9.3], [5.563, 8.382, 12.896], [1.741, 9.798, 5.845], [8.538, 4.188, 10.91], [8.673, 8.107, 7.287], [3.147, 9.31, 8.043], [10.475, 6.966, 11.693], [4.248, 8.582, 10.419], [8.213, 9.276, 11.269], [3.262, 2.797, 5.78], [2.335, 5.307, 8.889], [7.345, 8.162, 10.443], [7.44, 0.186, 11.53], [6.829, 1.71, 11.573], [8.679, 8.636, 12.694], [0.245, 10.005, 6.379], [4.144, 2.419, 27.561], [5.106, 7.651, 22.009], [2.507, 2.088, 20.503], [1.702, 2.418, 27.622], [9.131, 0.678, 23.417], [2.852, 4.167, 27.196], [9.352, 7.667, 25.608], [1.054, 9.216, 22.064], [0.263, 5.917, 26.098], [9.393, 9.422, 27.558], [7.991, 5.928, 23.691], [10.636, 5.701, 23.926], [2.316, 7.473, 22.086], [2.676, 9.581, 23.386], [5.244, 4.136, 22.104], [9.392, 2.422, 27.56], [6.951, 2.42, 27.615], [2.851, 0.667, 27.195], [6.632, 0.67, 25.797], [6.363, 5.593, 20.192], [8.098, 4.169, 27.189], [3.913, 4.145, 23.508], [1.702, 9.416, 27.62], [0.265, 2.419, 26.092], [9.354, 0.676, 25.604], [1.202, 2.545, 22.125], [3.944, 0.662, 23.563], [2.667, 5.94, 23.836], [10.472, 4.22, 21.891], [4.009, 3.003, 18.118], [2.851, 7.666, 27.198], [8.85, 5.863, 19.912], [9.073, 4.157, 23.441], [5.513, 5.92, 26.088], [6.628, 4.17, 25.798], [8.098, 7.668, 27.19], [2.718, 2.27, 23.391], [5.423, 3.535, 16.578], [4.104, 0.67, 25.61], [5.196, 5.937, 23.938], [6.952, 5.92, 27.613], [4.145, 9.422, 27.567], [8.912, 7.764, 23.511], [4.103, 7.673, 25.611], [3.844, 7.728, 23.493], [8.101, 0.67, 27.187], [1.38, 0.668, 25.806], [0.267, 9.417, 26.091], [7.972, 2.421, 23.663], [6.52, 2.4, 22.184], [5.221, 2.431, 23.996], [5.514, 2.419, 26.089], [7.904, 9.515, 23.728], [2.381, 4.37, 22.085], [10.503, 2.499, 23.89], [1.378, 4.17, 25.81], [1.704, 5.917, 27.628], [4.147, 5.92, 27.564], [10.43, 7.446, 22.211], [6.952, 9.42, 27.616], [8.688, -0.135, 18.002], [5.228, 9.418, 23.911], [9.349, 4.175, 25.605], [4.1, 4.173, 25.608], [9.393, 5.919, 27.569], [9.77, 9.798, 15.55], [1.38, 7.664, 25.809], [6.441, 9.475, 22.107], [5.513, 9.42, 26.092], [6.462, 5.994, 22.193], [9.507, 1.83, 16.447], [6.629, 7.67, 25.799], [0.466, 8.145, 13.953], [2.832, 5.914, 15.854], [6.924, 9.577, 15.892], [0.275, 0.709, 22.043], [6.713, 2.731, 20.141], [10.309, 10.155, 18.694], [10.828, 3.009, 15.876], [5.571, 9.581, 20.11], [3.264, 5.787, 14.231], [3.342, 0.523, 18.435], [0.873, 9.344, 17.463], [1.152, 5.99, 20.506], [7.968, 0.684, 16.035], [8.019, 1.06, 14.385], [0.614, 2.495, 14.299], [4.574, 2.942, 14.888], [6.842, 4.23, 17.949], [10.698, 6.007, 17.903], [5.165, 0.78, 22.032], [10.439, 9.405, 23.869], [2.624, 9.669, 20.731], [9.278, 3.622, 19.181], [7.485, 4.281, 19.61], [9.494, 4.366, 15.718], [1.406, 3.805, 18.921], [7.598, 7.77, 21.939], [6.993, 7.163, 14.725], [1.659, 2.172, 16.878], [1.579, 4.632, 15.964], [4.703, 10.156, 14.591], [7.745, 0.638, 21.864], [2.455, 2.334, 18.696], [0.862, 9.048, 15.502], [1.822, 7.513, 16.055], [3.648, 8.184, 18.529], [7.782, 4.201, 21.843], [8.18, 5.689, 15.404], [10.442, 5.178, 19.368], [0.602, 1.187, 18.996], [3.885, 9.598, 19.458], [1.31, 5.911, 22.446], [10.342, 9.244, 20.217], [5.799, 8.522, 14.787], [6.752, 4.592, 15.369], [9.206, 6.264, 13.895], [8.328, 6.562, 16.85], [4.54, 7.718, 15.645], [6.683, 1.772, 16.628]]}, "notes_on_the_results": {"note": "This is one small cell. Its step scatters from cell to cell by 0.6 to 1.2 V, depending on the layer, so only the mean of many is a prediction. A state's shares are as the DFT code divides it among the atoms, and another division would give other shares. In 25 of the 108 cells in the mean, cutting 3 bonds or fewer would part the two films. The other 83 have a mean shift of −0.36 ± 0.10 V."}, "run_times": ["melt and quench of 2 cells with the learned potential PET-MAD, 64 runs (192 atoms): 2,823 to 6,207 s each on 4 vCPUs (AMD EPYC, Intel Xeon).", "r²SCAN relaxation, 128 runs (192 atoms): 179 to 1,510 s each on 16 vCPUs (AMD EPYC, Intel Xeon).", "HSE06 single point, 4 runs (192 atoms): 663 to 1,367 s each on 16 vCPUs (AMD EPYC, Intel Xeon)."]}